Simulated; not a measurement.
{"formula": "Cs2Cu2CdBr6", "space_group": "C2/m", "property": "orbital make-up of the electronic states", "method": {"name": "r²SCAN+rVV10, with Löwdin's projections of the states", "program": "our DFT code", "known_error": "In our tests on 61 crystals, our DFT code and VASP agreed within 0.05 eV on a centre and 1 point on a share nine times in ten, but another choice of orbitals often changes a share by 10 to 60% of itself, and typically moves a centre by 0.1 eV, or by 0.3 for an early metal's d and 0.7 for a metal's p."}, "notes": ["Our DFT code projects the states on free atoms' orbitals, made orthogonal by Löwdin's method, and our own script averages over energy, so counts and shares are approximate.", "A shell's centre is the mean energy of the middle 80% of its filled states, over all its element's atoms, and its marks are the means around their 10% and 90% points. Its count includes its share of the bonds, so a formally empty shell has one too.", "In our tests against measurement (in arXiv:1505.05245 and arXiv:2007.11150), r²SCAN put the d states of Zn and Cd 1.6 to 3.2 eV too high.", "Energies are from the valence-band top, and states are counted down to −12 eV, or −17 for Cs 5p, Cd 4d and Br 4p. A shell may have gaps between its marks, so its centre is a mean and needn't be a level. Weight in a distant band can pull a mark far out, and the centre too.", "The shares of the highest filled and the lowest empty state are means over any states that are degenerate with them. Those within 0.3 eV can differ, since a flatter band nearby can outweigh that state.", "The empty d shell of Cs isn't projected on, so the other atoms' shares take in part of that weight.", "These states are calculated without spin–orbit coupling, which would split Br 4p and Cs 5p.", "The remaining notes are on the crystal's structure and ground state.", "r²SCAN binds monovalent Cu in halides too weakly against divalent Cu and the metal, by 0.3 to 0.5 eV for each Cu atom in our tests against measurement. So it makes the real CuCl, CuBr and CuI unstable, and halides with less Cu too stable.", "r²SCAN+rVV10 puts Cu's and Ag's filled d levels too high, so such a compound's gap is typically 1 to 2 eV too narrow, and can close."], "caution": "Some of these results are doubtful; see the notes after them.", "values": {"filled_shells": {"Cs 5p": {"electrons_per_atom": 6.0, "centre_eV": -8.05, "lower_mark_eV": -8.1, "upper_mark_eV": -8.0}, "Cu 3d": {"electrons_per_atom": 9.8, "centre_eV": -1.07, "lower_mark_eV": -3.0, "upper_mark_eV": -0.2}, "Cd 4d": {"electrons_per_atom": 10.0, "centre_eV": -8.63, "lower_mark_eV": -8.7, "upper_mark_eV": -8.4}, "Br 4p": {"electrons_per_atom": 5.6, "centre_eV": -2.94, "lower_mark_eV": -4.7, "upper_mark_eV": -1.2}}, "shares_within_0.3_eV_of_the_valence_band_top_percent": {"Cu 3d": 67, "Br 4p": 31, "the rest": 2}, "shares_within_0.3_eV_of_the_conduction_band_bottom_percent": {"Br 4p": 12, "Cu 3d": 8, "the rest": 80}, "shares_of_the_highest_filled_state_percent": {"Cu 3d": 63, "Br 4p": 35, "Cd 4d": 1, "the rest": 2}, "shares_of_the_lowest_empty_state_percent": {"Br 4p": 9, "Cu 3d": 8, "the rest": 83}}, "structure": {"cell": {"a": 13.542, "b": 7.736, "c": 7.78, "beta": 122.5}, "sites": [["Cs", "4i", 0.2425, 0, 0.7329], ["Cu", "4i", 0.4379, 0, 0.3012], ["Cd", "2a", 0, 0, 0], ["Br", "4i", 0.2446, 0, 0.2264], ["Br", "8j", 0.022, 0.2423, 0.2776]], "relaxed_in": "r²SCAN+rVV10", "starting_structure": "a calculated one from the Alexandria database"}, "ground_state": {"method": "r²SCAN+rVV10", "program": "our DFT code", "energy_above_hull_meV_per_atom": 36, "magnetic_order": "none"}, "notes_on_the_results": {"notes": ["The highest energy at which Cs 5p holds most of the states is −7.95 eV, and the next band begins 1.75 eV above that.", "The rest of the states lies in shells that aren't named, such as most elements' outer s, or in no orbital, as between the atoms. At the conduction-band bottom it is so large that the named shells are a poor description. Most metals' empty p shells aren't projected on, so their neighbours' counts and shares take in part of that weight."]}, "run_times": {"this_property": ["Our DFT code, r²SCAN+rVV10 single point with density of states (11 atoms, 5×5×5 k-mesh, 900-point k-mesh for the density of states): 27 s on 16 vCPUs (AMD EPYC)."]}}